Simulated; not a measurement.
{"formula": "CuGa2AsTe2", "space_group": "I-4m2", "property": "quasiparticle band gap", "method": {"name": "G₀W₀ from r²SCAN with the DFT code's correction for the incomplete basis, without phonons or spin–orbit coupling, but for the values that name the coupling", "program": "The DFT code, with the basis correction from", "known_error": "In our tests on 40 compounds of Cu, G₀W₀ from r²SCAN with the basis correction and the self-energy's diagonal alone missed 26 measured band gaps by 0.3 eV on average (by 14% in the median) and by 0.8 at worst, and was too wide in 6 and too narrow in 20. It lay from 0.19 eV below to 0.78 eV above the 14 measured optical gaps, which excitons can lower, and differed from them by 7% in the median. Spin–orbit coupling was included in those tests."}, "notes": ["For the gap with spin–orbit coupling, each band edge is moved as the coupling moves it in r²SCAN.", "The remaining notes are on the crystal's structure and ground state.", "The ground state's two gaps alone don't show whether spin–orbit coupling has inverted the bands."], "structure": {"cell": {"a": 4.141, "c": 17.755}, "sites": [["Cu", "2a", 0, 0, 0], ["Ga", "4e", 0, 0, 0.3266], ["As", "2c", 0, 0.5, 0.25], ["Te", "4f", 0, 0.5, 0.582]], "relaxed_in": "r²SCAN+rVV10", "starting_structure": "a calculated one, made by putting other elements into a structure from the Materials Project or the Crystallography Open Database and relaxing it with the learned potential PET-OMat"}, "values": {"band_gap_eV": 0.97, "gap_type": "direct", "valence_top_at": "Γ", "conduction_bottom_at": "Γ", "least_direct_gap_eV": 0.97, "numerical_error_eV": 0.25, "quasiparticle_weight_at_valence_top": 0.72, "quasiparticle_weight_at_conduction_bottom": 0.76, "gap_between_the_same_states_in_r²SCAN_eV": 0.42, "gap_between_the_same_states_with_bare_exchange_eV": 6.7, "band_gap_with_spin_orbit_eV": 0.83, "least_direct_gap_with_spin_orbit_eV": 0.83}, "ground_state": {"method": "r²SCAN+rVV10", "program": "dft", "energy_above_hull_meV_per_atom": 17, "band_gap_eV": 0.41, "band_gap_with_spin_orbit_eV": 0.26, "magnetic_order": "none"}, "notes_on_the_results": {"notes": ["G₀W₀ starts from r²SCAN without rVV10, whose gap on this structure is 0.42 eV.", "On 200 k-points, with the screening and the empty bands cut off at 100 eV, G₀W₀'s gap is an unconverged 0.80 eV between the final edge states. Extrapolating the mesh, from 72 and 200 points, changes that by +0.03 eV. The DFT code's own correction for the incomplete basis, taken from two further runs on that finer mesh, one without it and one with it and with the program's own choice of bands and screening cutoff, changes it by +0.14 eV. The numerical error is about ±0.25 eV, mostly from the basis. The basis's share of that error isn't measured for this crystal, but is taken as 40% of the correction, and at least 0.25 eV.", "The compact d levels of Cu converge very slowly with the basis in GW, so where they form a band edge, the gap rests on the DFT code's correction for that basis, and may be off by a few tenths of an eV.", "With the coupling, r²SCAN's least direct gap is 0.28 eV. Its bands are taken not to be inverted, since the states on the gap's two sides don't exchange their weights on the elements.", "As is usual, this G₀W₀ takes only the self-energy's diagonal, and linearises the quasiparticle equation. The weights Z are from the runs without the basis correction.", "The DFT code gives the quasiparticle levels and their correction for the basis, and our own scripts extrapolate them in k-points and interpolate them onto a denser mesh of k-points."]}, "run_times": {"this_property": ["G₀W₀@r²SCAN quasiparticle energies with their ground state, 2 runs (6 atoms, 392 bands, 100 eV screening cutoff): 33 s (36 k-points) and 49 s (72 k-points) on 4 vCPUs (AMD EPYC).", "G₀W₀@r²SCAN quasiparticle energies with their ground state (6 atoms, 200 k-points, 392 bands, 100 eV screening cutoff): 53 s on 16 vCPUs (AMD EPYC).", "r²SCAN+rVV10 single point with band energies (6 atoms, 144 k-points, bands at 10 k-points): 10 s on 4 vCPUs (AMD EPYC).", "G₀W₀@r²SCAN quasiparticle energies without the basis correction, with their ground state (6 atoms, 200 k-points, 392 bands, 100 eV screening cutoff): 4.0 min on 4 vCPUs (Intel Xeon).", "G₀W₀@r²SCAN quasiparticle energies with the basis correction, with their ground state (6 atoms, 200 k-points, 255 bands, 100 eV screening cutoff): 3.1 min on 4 vCPUs (Intel Xeon).", "r²SCAN single point, 2 runs (6 atoms): 8 s (64 k-points) and 9 s (243 k-points) on 4 vCPUs (AMD EPYC).", "r²SCAN single point with band energies, 2 runs (6 atoms, 144 k-points): 13 s (bands at 13 k-points) and 16 s (bands at 87 k-points) on 4 vCPUs (AMD EPYC).", "r²SCAN+SOC single point with band energies (6 atoms, 100 k-points, with a search for the band edges over many further k-points): 11 s on 16 vCPUs (AMD EPYC).", "r²SCAN+SOC single point with band energies (6 atoms, 100 k-points, bands at 8 k-points): 23 s on 4 vCPUs (AMD EPYC).", "r²SCAN single point with band energies (6 atoms, 100 k-points, bands at 8 k-points): 8 s on 4 vCPUs (AMD EPYC).", "Together these used 57 vCPU-minutes."]}}